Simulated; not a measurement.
{"formula": "Sb2Te2S", "space_group": "Pnma", "property": "surface energy and band edges", "of": {"face": "(0 1 1)", "termination": "Te, with Sb at 0.42 Å beneath it as cut"}, "method": {"name": "r²SCAN+rVV10 on a slab, with HSE06 for the band edges that are marked so", "program": "dft", "known_error": "In our tests on ten faces, ionisation energies were on average 0.4 eV off in HSE06 and 0.8 in r²SCAN, and up to 1.1 and 1.7 too low (MgO), and seven faces' affinities 0.3 and 0.4 eV off on average, and up to 0.9 and 1.2; the surface energy is untested."}, "notes": ["The slab is bare and stoichiometric. A learned potential (PET-OMat) chose its cut and starting positions, from which r²SCAN+rVV10 relaxed it, with its middle held. A reconstruction may have been missed.", "The values leave out spin–orbit coupling.", "The remaining notes are on the crystal's structure and ground state.", "Without spin–orbit coupling, a narrow gap in r²SCAN+rVV10 of a compound of Sb, Te, Hg or Tl can be too wide as well as too narrow."], "caution": "The crystal's structure or ground state is in some doubt; see the notes after the results.", "values": {"surface_energy_J_per_m2": 0.3, "ionisation_energy_eV": 4.99, "electron_affinity_eV": 4.71, "ionisation_energy_hse06_eV": 5.04, "electron_affinity_hse06_eV": 4.66, "gap_at_face_eV": 0.28, "tensile_surface_stress_averaged_over_directions_N_per_m": 0.3, "outer_atoms_move_out_from_slab_middle_A": {"Te": -0.08}}, "structure": {"cell": {"a": 9.621, "b": 6.054, "c": 10.923}, "sites": [["Sb", "4c", 0.0629, 0.25, 0.2275], ["Sb", "4c", 0.174, 0.25, 0.5832], ["Te", "4c", 0.3692, 0.25, 0.0688], ["Te", "4c", 0.4574, 0.25, 0.6632], ["S", "4c", 0.2623, 0.25, 0.3717]], "relaxed_in": "r²SCAN+rVV10", "starting_structure": "a calculated one from the Alexandria database", "slab": {"atoms": 60, "thickness_A": 15.9, "surface_cell": {"a": 9.62, "b": 12.49, "gamma": 90.0}}}, "ground_state": {"method": "r²SCAN+rVV10", "program": "dft", "energy_above_hull_meV_per_atom": 69, "magnetic_order": "none"}, "notes_on_the_results": {"notes": ["The cut breaks 6.7 Sb–Te (3.06 to 3.11 Å) bonds per nm², besides 3.3 Sb–Te (3.47 Å) contacts, for the two new faces together.", "The remaining notes are on the crystal's structure and ground state.", "Another structure of this formula, one built by analogy with a form of Sb₂Te₂Se, in space group R-3m, whose strongest bonds, judged by their lengths, form layers, lies 67 meV per atom below the crystal.", "The ground state's band edges weren't searched for again with spin–orbit coupling, so its gap with that may be too wide."]}, "run_times": {"this_property": ["The learned potential PET-OMat, first guess at the structure, which DFT may not use (20 atoms): 12 s on 4 vCPUs (AMD EPYC).", "The learned potential PET-OMat, screening and relaxations of candidate slabs, 3 runs (at most 128 atoms): from 45 s (1 face) to 7.6 min (14 faces) on 16 vCPUs (AMD EPYC), summing to 9.3 min.", "r²SCAN+rVV10 relaxation in a fixed cell, 7 runs (cell with vacuum): from 31 s (40 atoms, 9 k-points, 6 steps) to 2.3 min (80 atoms, 6 k-points, 8 steps) on 16 vCPUs (AMD EPYC), summing to 9.3 min.", "r²SCAN+rVV10 single point, 13 runs: from 11 s (20 atoms, 54 k-points) to 75 s (80 atoms, 9 k-points, cell with vacuum) on 16 vCPUs (AMD EPYC), summing to 6.3 min.", "r²SCAN+rVV10 single point with band energies, 4 runs: from 8 s (20 atoms, 45 k-points, bands at 1 k-point) to 3.1 min (80 atoms, 9 k-points, bands at 12 k-points, cell with vacuum) on 16 vCPUs (AMD EPYC), summing to 5.5 min.", "HSE06 single point with band energies, 7 runs (20 atoms, 45 k-points): from 48 s (bands at 7 k-points) to 58 s (bands at 12 k-points) on 32 vCPUs (AMD EPYC), summing to 6.4 min.", "HSE06 single point, 3 runs (4 k-points, cell with vacuum): from 1.9 min (40 atoms) to 4.9 min (60 atoms) on 16 vCPUs (AMD EPYC), summing to 9.2 min.", "Together these used 14 vCPU-hours.", "These runs were for 4 cuts of its faces together."]}}